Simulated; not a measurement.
{"series": "Ions by the loss of CHF2 from fluoropropanes, in the gas", "what_changes": "the number and places of the fluorines", "about": "These values are gathered from the members' own records, and the series may have further members that aren't given here. A pair of members is compared in the methods that have both. The methods disagree on it if two put it in opposite orders, each by more than any stated margin, and it's otherwise too close to tell if one is within that margin. Signs are counted likewise. A percentage is null where the mean size is within the margin. Agreement between methods doesn't show that they're right.", "quantities": [{"quantity": "the threshold at 0 K of dissociative attachment, with the electron on what is lost, in eV", "methods_and_checks": ["A threshold is the least energy that an electron has to bring for the parts at rest, with no barrier or resonance calculated, and a negative one means that the step gives out energy. Single points in PySCF, in a triple-zeta basis with diffuse functions (quadruple zeta for CCSD(T)), on ωB97X-D3(BJ) structures, with a shared spin–orbit shift and, unless the value is vertical, zero-point energy. A member may never have been made. Each ion has the lowest form that any start reached. Other isomers weren't searched for, and may lie lower. Thresholds of attachment aren't checked against measurements."], "members": [{"member": "e⁻ + CF3CH2CHF2 → CF3CH2 + CHF2⁻", "ωB97M-V": 3.32, "PBE0-D3(BJ)": 3.4, "r²SCAN-D4": 3.2, "B2GP-PLYP-D3(BJ)": 3.33, "CCSD(T)": 3.36}, {"member": "e⁻ + CHF2CF2CH2F → CH2FCF2 + CHF2⁻", "ωB97M-V": 3.23, "PBE0-D3(BJ)": 3.23, "r²SCAN-D4": 3.1, "B2GP-PLYP-D3(BJ)": 3.23, "CCSD(T)": 3.31}, {"member": "e⁻ + CF3CHFCHF2 → CF3CHF + CHF2⁻", "ωB97M-V": 3.16, "PBE0-D3(BJ)": 3.2, "r²SCAN-D4": 3.05, "B2GP-PLYP-D3(BJ)": 3.18, "CCSD(T)": 3.24}, {"member": "e⁻ + CHF2CF2CHF2 → CHF2CF2 + CHF2⁻", "ωB97M-V": 3.23, "PBE0-D3(BJ)": 3.23, "r²SCAN-D4": 3.11, "B2GP-PLYP-D3(BJ)": 3.23, "CCSD(T)": 3.3}, {"member": "e⁻ + CF3CF2CHF2 → C2F5 + CHF2⁻", "ωB97M-V": 3.18, "PBE0-D3(BJ)": 3.18, "r²SCAN-D4": 3.07, "B2GP-PLYP-D3(BJ)": 3.17}], "agreement": {"margin": 0.05, "all methods": {"on_each_member's_sign": {"agree": 5, "disagree": 0}, "on_each_pair's_order": {"agree": 3, "disagree": 0, "too_close_to_tell": 7}}, "PBE0-D3(BJ) against ωB97M-V": {"on_each_member's_sign": {"agree": 5, "disagree": 0}, "on_each_pair's_order": {"agree": 4, "disagree": 0, "too_close_to_tell": 6}, "mean_difference": 0.024, "mean_absolute_difference_as_percent_of_the_mean_size": 0.7, "mean_absolute_difference_in_changes_between_members_as_percent_of_their_mean_size": 54.1}, "r²SCAN-D4 against ωB97M-V": {"on_each_member's_sign": {"agree": 5, "disagree": 0}, "on_each_pair's_order": {"agree": 5, "disagree": 0, "too_close_to_tell": 5}, "mean_difference": -0.118, "mean_absolute_difference_as_percent_of_the_mean_size": 3.7, "mean_absolute_difference_in_changes_between_members_as_percent_of_their_mean_size": 13.5}, "B2GP-PLYP-D3(BJ) against ωB97M-V": {"on_each_member's_sign": {"agree": 5, "disagree": 0}, "on_each_pair's_order": {"agree": 4, "disagree": 0, "too_close_to_tell": 6}, "mean_difference": 0.004, "mean_absolute_difference_as_percent_of_the_mean_size": 0.2, "mean_absolute_difference_in_changes_between_members_as_percent_of_their_mean_size": 18.9}, "CCSD(T) against ωB97M-V": {"on_each_member's_sign": {"agree": 4, "disagree": 0}, "on_each_pair's_order": {"agree": 4, "disagree": 0, "too_close_to_tell": 2}, "mean_difference": 0.0675, "mean_absolute_difference_as_percent_of_the_mean_size": 2.1, "mean_absolute_difference_in_changes_between_members_as_percent_of_their_mean_size": 27.1}}}, {"quantity": "the threshold at 0 K of dissociative ionisation, in eV", "methods_and_checks": ["A threshold is the least energy that an electron has to bring for the parts at rest, with no barrier or resonance calculated, and a negative one means that the step gives out energy. Single points in PySCF, in a triple-zeta basis with diffuse functions (quadruple zeta for CCSD(T)), on ωB97X-D3(BJ) structures, with a shared spin–orbit shift and, unless the value is vertical, zero-point energy. A member may never have been made. Each ion has the lowest form that any start reached. Other isomers weren't searched for, and may lie lower. The check that follows covers only the members that are marked as within it. On 16 measured thresholds of dissociative ionisation (of halomethanes, three hydrides and three carbonyls), ωB97M-V is off by a mean of 0.25 eV (2.1%), which passes the limit of 3% that was set beforehand, as do its trends."], "members": [{"member": "e⁻ + CF3CH2CHF2 → CF3CH2⁺ (rearranged) + CHF2 + 2 e⁻", "note": "CF3CH2⁺ has 1 stretched or broken C–F bond (2.32 Å) and 1 new C–F contact at a bonding distance (1.34 Å). So this value isn't comparable with an intact ion's.", "ωB97M-V": 12.94, "PBE0-D3(BJ)": 12.82, "r²SCAN-D4": 12.71, "B2GP-PLYP-D3(BJ)": 12.92, "CCSD(T)": 13.1}, {"member": "e⁻ + CHF2CF2CH2F → CH2FCF2⁺ + CHF2 + 2 e⁻", "note": "It's within the check.", "ωB97M-V": 12.18, "PBE0-D3(BJ)": 12.03, "r²SCAN-D4": 11.92, "B2GP-PLYP-D3(BJ)": 12.16, "CCSD(T)": 12.34}, {"member": "e⁻ + CF3CHFCHF2 → CF3CHF⁺ + CHF2 + 2 e⁻", "note": "It's within the check.", "ωB97M-V": 13.46, "PBE0-D3(BJ)": 13.38, "r²SCAN-D4": 13.26, "B2GP-PLYP-D3(BJ)": 13.43, "CCSD(T)": 13.56}, {"member": "e⁻ + CHF2CF2CHF2 → CHF2CF2⁺ + CHF2 + 2 e⁻", "note": "It's within the check.", "ωB97M-V": 12.77, "PBE0-D3(BJ)": 12.65, "r²SCAN-D4": 12.56, "B2GP-PLYP-D3(BJ)": 12.75, "CCSD(T)": 12.91}, {"member": "e⁻ + CF3CF2CHF2 → C2F5⁺ + CHF2 + 2 e⁻", "note": "It's within the check.", "ωB97M-V": 13.08, "PBE0-D3(BJ)": 12.95, "r²SCAN-D4": 12.85, "B2GP-PLYP-D3(BJ)": 13.06}], "agreement": {"margin": 0.05, "all methods": {"on_each_member's_sign": {"agree": 5, "disagree": 0}, "on_each_pair's_order": {"agree": 10, "disagree": 0}}, "PBE0-D3(BJ) against ωB97M-V": {"on_each_member's_sign": {"agree": 5, "disagree": 0}, "on_each_pair's_order": {"agree": 10, "disagree": 0}, "mean_difference": -0.12, "mean_absolute_difference_as_percent_of_the_mean_size": 0.9, "mean_absolute_difference_in_changes_between_members_as_percent_of_their_mean_size": 5.2}, "r²SCAN-D4 against ωB97M-V": {"on_each_member's_sign": {"agree": 5, "disagree": 0}, "on_each_pair's_order": {"agree": 10, "disagree": 0}, "mean_difference": -0.226, "mean_absolute_difference_as_percent_of_the_mean_size": 1.8, "mean_absolute_difference_in_changes_between_members_as_percent_of_their_mean_size": 4.9}, "B2GP-PLYP-D3(BJ) against ωB97M-V": {"on_each_member's_sign": {"agree": 5, "disagree": 0}, "on_each_pair's_order": {"agree": 10, "disagree": 0}, "mean_difference": -0.022, "mean_absolute_difference_as_percent_of_the_mean_size": 0.2, "mean_absolute_difference_in_changes_between_members_as_percent_of_their_mean_size": 0.7}, "CCSD(T) against ωB97M-V": {"on_each_member's_sign": {"agree": 4, "disagree": 0}, "on_each_pair's_order": {"agree": 6, "disagree": 0}, "mean_difference": 0.14, "mean_absolute_difference_as_percent_of_the_mean_size": 1.1, "mean_absolute_difference_in_changes_between_members_as_percent_of_their_mean_size": 5.0}}}, {"quantity": "the threshold at 0 K of dissociative attachment, with the electron on what remains, in eV", "methods_and_checks": ["A threshold is the least energy that an electron has to bring for the parts at rest, with no barrier or resonance calculated, and a negative one means that the step gives out energy. Single points in PySCF, in a triple-zeta basis with diffuse functions (quadruple zeta for CCSD(T)), on ωB97X-D3(BJ) structures, with a shared spin–orbit shift and, unless the value is vertical, zero-point energy. A member may never have been made. Each ion has the lowest form that any start reached. Other isomers weren't searched for, and may lie lower. Thresholds of attachment aren't checked against measurements."], "members": [{"member": "e⁻ + CF3CH2CHF2 → CF3CH2⁻ + CHF2", "ωB97M-V": 2.59, "PBE0-D3(BJ)": 2.56, "r²SCAN-D4": 2.37, "B2GP-PLYP-D3(BJ)": 2.55, "CCSD(T)": 2.65}, {"member": "e⁻ + CHF2CF2CH2F → CH2FCF2⁻ (as loosely held pieces) + CHF2", "note": "CH2FCF2⁻ has 1 stretched or broken C–F bond (2.70 Å). Without the long bond, its pieces are C2H2F2 (Hirshfeld charge -0.31) and F (Hirshfeld charge -0.69). So this value isn't comparable with an intact ion's.", "ωB97M-V": 1.78, "PBE0-D3(BJ)": 1.69, "r²SCAN-D4": 1.56, "B2GP-PLYP-D3(BJ)": 1.62, "CCSD(T)": 1.75}, {"member": "e⁻ + CF3CHFCHF2 → CF3CHF⁻ + CHF2", "ωB97M-V": 2.4, "PBE0-D3(BJ)": 2.39, "r²SCAN-D4": 2.24, "B2GP-PLYP-D3(BJ)": 2.37, "CCSD(T)": 2.46}, {"member": "e⁻ + CHF2CF2CHF2 → CHF2CF2⁻ + CHF2", "ωB97M-V": 2.32, "PBE0-D3(BJ)": 2.34, "r²SCAN-D4": 2.21, "B2GP-PLYP-D3(BJ)": 2.3, "CCSD(T)": 2.37}, {"member": "e⁻ + CF3CF2CHF2 → C2F5⁻ + CHF2", "ωB97M-V": 2.0, "PBE0-D3(BJ)": 2.03, "r²SCAN-D4": 1.91, "B2GP-PLYP-D3(BJ)": 1.97}], "agreement": {"margin": 0.05, "all methods": {"on_each_member's_sign": {"agree": 5, "disagree": 0}, "on_each_pair's_order": {"agree": 9, "disagree": 0, "too_close_to_tell": 1}}, "PBE0-D3(BJ) against ωB97M-V": {"on_each_member's_sign": {"agree": 5, "disagree": 0}, "on_each_pair's_order": {"agree": 9, "disagree": 0, "too_close_to_tell": 1}, "mean_difference": -0.016, "mean_absolute_difference_as_percent_of_the_mean_size": 1.6, "mean_absolute_difference_in_changes_between_members_as_percent_of_their_mean_size": 14.4}, "r²SCAN-D4 against ωB97M-V": {"on_each_member's_sign": {"agree": 5, "disagree": 0}, "on_each_pair's_order": {"agree": 9, "disagree": 0, "too_close_to_tell": 1}, "mean_difference": -0.16, "mean_absolute_difference_as_percent_of_the_mean_size": 7.2, "mean_absolute_difference_in_changes_between_members_as_percent_of_their_mean_size": 18.3}, "B2GP-PLYP-D3(BJ) against ωB97M-V": {"on_each_member's_sign": {"agree": 5, "disagree": 0}, "on_each_pair's_order": {"agree": 10, "disagree": 0}, "mean_difference": -0.056, "mean_absolute_difference_as_percent_of_the_mean_size": 2.5, "mean_absolute_difference_in_changes_between_members_as_percent_of_their_mean_size": 14.4}, "CCSD(T) against ωB97M-V": {"on_each_member's_sign": {"agree": 4, "disagree": 0}, "on_each_pair's_order": {"agree": 6, "disagree": 0}, "mean_difference": 0.035, "mean_absolute_difference_as_percent_of_the_mean_size": 2.2, "mean_absolute_difference_in_changes_between_members_as_percent_of_their_mean_size": 11.2}}}]}